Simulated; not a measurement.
{"formula": "Ba3PtAs4", "space_group": "Immm", "property": "relaxed structure and formation energy", "method": {"name": "r²SCAN+rVV10", "program": "dft"}, "notes": ["A learned potential took the relaxation's first steps, and DFT finished it. No distortion of lower symmetry was looked for, except any that an order of spins or orbitals brings, so the crystal may be unstable against one.", "The values with spin–orbit coupling rest on a further run, with no atom moved. All the others leave it out.", "The hull is built from a list of measured and predicted phases of these elements, in the same method. Most of those were relaxed by a learned potential and then loosely by DFT, which in a few left the potential's cell as it was.", "In our tests the cohesive energies of 22 transition metals missed by 0.4 eV per atom on average, and a compound carries its elements' errors in proportion.", "A label such as Ba1 counts that element's sites, in the structure's order.", "The formation energy is relative to bcc Ba, fcc Pt and grey As.", "Our list of phases has no other structure of this formula, so none was compared."], "caution": "Some of these results are doubtful; see the notes after them.", "values": {"formation_energy_eV_per_atom": -1.091, "energy_above_hull_meV_per_atom": 69, "cohesive_energy_eV_per_atom": 4.22, "band_gap_eV": 0.0, "states_at_fermi_level_per_eV_per_atom": 0.23, "unenhanced_sommerfeld_coefficient_mJ_per_K2_per_mol_of_atoms": 0.54, "density_g_per_cm3": 6.3, "volume_Å3_per_atom": 29.89, "magnetic_order": "none", "formation_energy_with_spin_orbit_eV_per_atom": -1.085, "band_gap_with_spin_orbit_eV": 0.0, "states_at_fermi_level_with_spin_orbit_per_eV_per_atom": 0.18, "dimensions_of_bonding": 3, "is_polar": false, "nearest_neighbours_Å": {"Pt–As": 2.49, "Ba–As": 3.27}, "neighbours": {"Ba1": "8 As at 3.41 Å", "Ba2": "6 As (4 at 3.27 and 2 at 3.34 Å)", "Pt": "4 As at 2.49 Å [PtAs₄ square, angles 82 to 98°]", "As": "1 Pt at 2.49 Å, 1 As at 2.52 Å (Pt–As–As 131°) and 5 Ba (2 at 3.27, 1 at 3.34 and 2 at 3.41 Å)"}, "shortest_distances_of_other_pairs_Å": {"Ba–Pt": 3.87}, "lowest_mixture_of_other_formulas": [{"formula": "Ba3As4", "space_group": "Fdd2", "share_of_atoms": 0.632, "formation_energy_eV_per_atom": -1.213, "structure_is_by_analogy": true}, {"formula": "BaPtAs", "space_group": "P2_13", "share_of_atoms": 0.292, "formation_energy_eV_per_atom": -1.148, "structure_is_from": "the Materials Project"}, {"formula": "BaPt4As6", "space_group": "C2/c", "share_of_atoms": 0.076, "formation_energy_eV_per_atom": -0.772, "structure_is_from": "the Materials Project"}], "energy_above_that_mixture_meV_per_atom": 69}, "structure": {"cell": {"a": 5.114, "b": 5.812, "c": 16.095}, "sites": [["Ba", "2a", 0, 0, 0], ["Ba", "4j", 0.5, 0, 0.3088], ["Pt", "2c", 0.5, 0.5, 0], ["As", "8l", 0, 0.2828, 0.3835]], "relaxed_in": "r²SCAN+rVV10", "before_relaxation": {"source": "a calculated one from the Alexandria database", "space_group": "Immm", "cell": {"a": 5.164, "b": 5.901, "c": 16.309}, "sites": [["Ba", "2a", 0, 0, 0], ["Ba", "4j", 0.5, 0, 0.3097], ["Pt", "2c", 0.5, 0.5, 0], ["As", "8l", 0, 0.2817, 0.3835]]}}, "notes_on_the_results": {"notes": ["The states at the Fermi level are averaged over about 0.1 eV. Its bands overlap so little that this average may be what gives it most of them, so they and the Sommerfeld coefficient are only rough.", "Through its 8 As, Ba1 shares faces with 2 Ba, edges with 8 Ba and 4 Pt, and corners with 8 Ba. Through its 6 As, Ba2 shares edges with 10 Ba and 2 Pt, and corners with 4 Ba (Ba–As–Ba 167°) and 2 Pt. Through its 4 As, Pt shares edges with 8 Ba, and corners with 4 Ba.", "No moments survive from a start with parallel spins.", "It has no gap, as the valence and conduction bands overlap, by at least 0.08 eV.", "With spin–orbit coupling it has no gap, as the valence and conduction bands touch. Without it there is none, as they overlap by at least 0.08 eV."], "on_the_method": {"known_error": "On compounds with a large volume per atom in our tests, it missed measured formation enthalpies by 0.06 eV per atom and volumes by 1.7% on average. Its competing phases and elements may have used any of our builds. Put on one zero, their energies agreed within 0.13 meV per atom in nine of ten, but about one magnetic run in fifty ended in another state."}}, "run_times": {"relaxation_and_ground_state": ["The learned potential PET-MAD, first guess at the structure, which DFT may not use (8 atoms): 13 s on 4 vCPUs (AMD EPYC).", "r²SCAN+rVV10 single point, 3 runs (8 atoms): from 10 s (144 k-points, light settings) to 18 s (144 k-points, spin-polarised, light settings) on 4 vCPUs (AMD EPYC), summing to 41 s.", "r²SCAN+rVV10 single point (8 atoms, 392 k-points): 9 s on 16 vCPUs (AMD EPYC).", "r²SCAN+rVV10 relaxation (8 atoms, 147 k-points, 5 steps): 10 s on 16 vCPUs (AMD EPYC).", "r²SCAN+rVV10 single point with band energies, 3 runs (8 atoms, 200 k-points): from 10 s (bands at 44 k-points) to 18 s (bands at 506 k-points) on 16 vCPUs (AMD EPYC), summing to 39 s.", "r²SCAN+rVV10 single point with band energies (8 atoms, 200 k-points, bands at 15 k-points): 13 s on 4 vCPUs (AMD EPYC).", "r²SCAN+rVV10 single point with density of states (8 atoms, 72 k-points, 576-point k-mesh for the density of states): 11 s on 16 vCPUs (AMD EPYC).", "r²SCAN+rVV10+SOC single point with density of states (8 atoms, 72 k-points, 576-point k-mesh for the density of states): 77 s on 16 vCPUs (AMD EPYC).", "r²SCAN+rVV10+SOC single point with band energies (8 atoms, 72 k-points, bands at 12 k-points): 10 s on 16 vCPUs (AMD EPYC).", "Together these used 46 vCPU-minutes."]}}